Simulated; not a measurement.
{"formula": "Rb3CoO3", "space_group": "P6_3/m", "property": "magnetic ground state among collinear orders", "method": {"name": "r²SCAN+U (U = 2.3 eV on Co)", "program": "dft", "known_error": "On oxides and halides with a U in our tests, it told rightly whether a magnet has a net moment or is an antiferromagnet in 158 of 184, missed measured ordered moments by 0.3 μB on average, and gave an order to 10 of 11 that really have none. Its competing phases and elements may have used any of our builds. Put on one zero, their energies agreed within 0.13 meV per atom in nine of ten, but about one magnetic run in fifty ended in another state."}, "notes": ["The moments are spins alone, and a site's is that within a sphere whose radius is about 0.4 of its atom's shortest bond.", "In our tests on oxides, the gap in r²SCAN with a U missed measured ones by 0.5 eV on average, and was about as often too wide as too narrow."], "caution": "Some of these results are doubtful; see the notes after them.", "structure": {"cell": {"a": 8.023, "c": 5.77}, "sites": [["Rb", "6h", 0.3675, 0.0973, 0.25], ["Co", "2c", "1/3", "2/3", 0.25], ["O", "6h", 0.1277, 0.6944, 0.25]], "relaxed_in": "r²SCAN+U (U = 2.3 eV on Co)", "starting_structure": "a calculated one, made by putting other elements into a structure from the Materials Project or the Crystallography Open Database and relaxing it with the learned potential PET-OMat"}, "values": {"magnetic_order": "ferromagnetic", "kind_of_order_is_decided_in_this_method": true, "net_moment_μB_per_formula_unit": 4.0, "magnetisation_T": 0.29, "site_moments_μB": {"Co": 2.65, "O": 0.32}, "list_of_orders": [{"order": "parallel spins", "energy_meV_per_magnetic_atom": 0}, {"order": "spins opposed in half of the Co–Co pairs at 5.46 Å", "energy_meV_per_magnetic_atom": 0.9}, {"order": "spins opposed in 1/3 of the Co–Co pairs at 5.46 Å", "energy_meV_per_magnetic_atom": 1.1}, {"order": "spins opposed in 2/3 of the Co–Co pairs at 5.46 Å", "energy_meV_per_magnetic_atom": 2.0}, {"order": "spins opposed in all of the Co–Co pairs at 5.46 Å", "energy_meV_per_magnetic_atom": 2.9}]}, "ground_state": {"method": "r²SCAN+U", "program": "dft", "energy_above_hull_meV_per_atom": 0}, "notes_on_the_results": {"notes": ["By their coarse meshes of k-points, the list's energies can be several meV off.", "This is the lowest state found from six collinear starts. The list's distances and energies, per Co, are from rougher runs with fewer k-points, on the structure relaxed from parallel spins. With the full k-points, and relaxed only where that promised a gain, the best other state lies 0.9 meV per Co higher. The list leaves out the state without moments, which lies at +1915.", "The electrons with a U may settle in several states, and this is the lowest that a search found in this cell."]}}